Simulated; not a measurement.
{"formula": "LiPuZrS4", "space_group": "Imma", "property": "plasma frequency and Fermi velocity", "method": {"name": "r²SCAN", "program": "The DFT code and BoltzTraP2 26.3.1", "known_error": "In our tests on 28 metals, its plasma frequencies missed the measured ones by 13% in the median and were mostly too high, most of all in the magnets Fe and FeSn, at 1.7 and 2.6 times the measured."}, "notes": ["BoltzTraP2 interpolated the bands from 1963 irreducible k-points. The sums over the Fermi surface are at 300 K, without spin–orbit coupling. The plasma frequency is Drude's, unscreened. All electrons are taken to have one mean free path λ, which isn't calculated. Correlations that make electrons heavier are left out.", "In reality an actinide's 5f bands are much changed by spin–orbit coupling and by correlation, which are left out, so these figures are only a rough guide wherever those bands reach the Fermi level.", "These are the figures of the magnetic order that is given, and can change much with that order.", "The remaining notes are on the crystal's structure and ground state.", "A partly filled 5f shell has several states in r²SCAN, and a calculation can end in one that is up to 0.1 eV per atom above the lowest, with another gap and another ranking of the magnetic orders.", "r²SCAN puts the filled 5f levels of plutonium too high and the empty ones too low, which can close a gap, and then makes its magnetic order unreliable.", "r²SCAN can give a metal moments that are too large, or that the real one lacks, and can choose the wrong order."], "caution": "Some of these results are doubtful; see the notes after them.", "structure": {"cell": {"a": 7.526, "b": 8.097, "c": 11.085}, "sites": [["Li", "4e", 0, 0.25, 0.623], ["Pu", "4a", 0, 0, 0], ["Zr", "4c", 0.25, 0.25, 0.25], ["S", "8h", 0, 0.0286, 0.2503], ["S", "8i", 0.2474, 0.25, 0.019]], "relaxed_in": "r²SCAN", "starting_structure": "a calculated one from the Alexandria database"}, "values": {"plasma_frequency_eV": 0.25, "rms_fermi_velocity_1e5_m_per_s": 1.47, "resistivity_times_mean_free_path_1e-16_ohm_m2": null, "lowest_plasma_frequency_eV": 0.19, "highest_plasma_frequency_eV": 0.29, "resistivity_times_mean_free_path_along_best_axis_1e-16_ohm_m2": null, "resistivity_times_mean_free_path_along_worst_axis_1e-16_ohm_m2": null, "spin_polarisation_of_current_percent": 98}, "ground_state": {"method": "r²SCAN", "program": "dft", "energy_above_hull_meV_per_atom": 33, "magnetic_order": "ferromagnetic", "kind_of_order_is_decided_in_this_method": false}, "notes_on_the_results": {"notes": ["The plasma frequency is 0.29 eV along a, 0.26 along c and 0.19 along b, with a root mean square of 0.25.", "The resistivity times λ is 1200 × 10⁻¹⁶ Ω m² along a, 1400 along c and 2600 along b, with a harmonic mean of 1600. A product of over 999 isn't given as a value, since it is only rough, and the k-mesh's noise can make it far too low.", "The mean plasma frequency is 0.25 eV for the majority spin and 0.02 eV for the minority spin, which add in squares. In these sums the two spins have 0.03 and 0.00 states per eV and atom. With one relaxation time, the current's spin polarisation is 98%, in favour of the majority spin.", "A plasma frequency under 0.2 eV may be mostly the k-mesh's noise.", "In this method it has few carriers, whose number rests on a slight overlap of the bands, so these figures are only rough.", "The remaining notes are on the crystal's structure and ground state.", "The ground state's moments on plutonium are the spins alone, without the orbital moments that spin–orbit coupling brings. The real moments on plutonium, and their order, may be quite different, or they may vanish.", "The magnetic order is undecided, since the lowest states are too close to rank with confidence.", "The ground state's bands, in r²SCAN, touch or overlap only slightly, and that functional can close a real gap.", "Spin–orbit coupling takes the ground state's density of states at the Fermi level from 0.04 to 0.33 per eV per atom."]}, "run_times": {"this_property": ["r²SCAN single point with band energies, 13 runs (14 atoms, 288 k-points, spin-polarised): from 61 s to 4.7 min (both of those: bands at 320 k-points) on 16 vCPUs, summing to 30 min.", "BoltzTraP2, band interpolation and Boltzmann transport, 5 runs (14 atoms, 9 bands): from 3 s (280 irreducible k-points) to 21 s (1,963 irreducible k-points) on 4 vCPUs (AMD EPYC), summing to 36 s.", "Together these used 8.1 vCPU-hours."]}}